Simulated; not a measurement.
{"formula": "C14H15NO2", "space_group": "Aea2", "property": "band gap", "method": {"name": "HSE06, without phonons or spin–orbit coupling, but for the values that name the coupling", "program": "dft", "known_error": ""}, "notes": ["Coordinates of k are in the reciprocal axes of the conventional cell."], "values": {"band_gap_eV": 3.38, "gap_type": "direct", "valence_top_at": "Γ", "conduction_bottom_at": "Γ", "least_direct_gap_eV": 3.38, "band_gap_with_spin_orbit_eV": 3.38}, "structure": {"cell": {"a": 7.049, "b": 26.672, "c": 6.025}, "sites": [["C", "8b", 0.0026, 0.1436, 0], ["C", "8b", 0.0055, 0.0469, 0.1832], ["C", "8b", 0.0792, 0.444, 0.4774], ["C", "8b", 0.0817, 0.3961, 0.3861], ["C", "8b", 0.0931, 0.2968, 0.2286], ["C", "8b", 0.0888, 0.1347, 0.2048], ["C", "8b", 0.0902, 0.087, 0.2953], ["H", "4a", 0, 0, 0.4532], ["H", "8b", 0.0428, 0.3192, 0.0882], ["H", "8b", 0.0688, 0.2574, 0.1943], ["H", "8b", 0.1488, 0.4744, 0.3894], ["H", "8b", 0.1511, 0.3904, 0.2278], ["H", "8b", 0.1579, 0.1656, 0.2897], ["H", "8b", 0.158, 0.0807, 0.4546], ["H", "8b", 0.2446, 0.3039, 0.2523], ["O", "8b", 0.0107, 0.1918, 0.9248], ["N", "4a", 0, 0, 0.2859]], "relaxed_in": "r²SCAN+rVV10", "starting_structure": "a measured one from the Crystallography Open Database"}, "ground_state": {"method": "r²SCAN+rVV10", "program": "dft", "energy_above_hull_meV_per_atom": 200, "band_gap_eV": 2.62, "magnetic_order": "none"}, "notes_on_the_results": {"notes": ["The valence bands are as high at the zone-boundary point k = (0, 1, 0), to within 0.01 eV.", "Spin–orbit coupling doesn't change the gap in r²SCAN on this structure, and so is taken not to change HSE06's.", "The remaining notes are on the crystal's structure and ground state.", "Its volume ends 7% smaller than in the measured structure from which it began. The calculation leaves out thermal and zero-point expansion."]}, "run_times": {"this_property": ["HSE06 single point with band energies (64 atoms, 36 k-points, bands at 3 k-points): 62 s on 32 vCPUs (Intel Xeon).", "r²SCAN single point (64 atoms, 20 k-points): 41 s on 4 vCPUs (Intel Xeon).", "r²SCAN single point (64 atoms, 72 k-points): 27 s on 16 vCPUs (Intel Xeon).", "r²SCAN single point with band energies, 2 runs (64 atoms, 20 k-points): 7 s (bands at 8 k-points) and 13 s (bands at 39 k-points) on 16 vCPUs (AMD EPYC).", "r²SCAN+SOC single point with band energies (64 atoms, 20 k-points, with a search for the band edges over many further k-points): 77 s on 16 vCPUs (AMD EPYC).", "Together these used 69 vCPU-minutes.", "Of these, the runs added for a study of the band edges with spin–orbit coupling (methods run: r²SCAN, r²SCAN+SOC) used 36 vCPU-minutes.", "A calculation may also rest on runs that weren't added for it."]}}